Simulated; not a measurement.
{"formula": "Na3PbCl6", "space_group": "R-3", "property": "orbital make-up of the electronic states", "method": {"name": "r²SCAN+rVV10, with Löwdin's projections of the states", "program": "our DFT code", "known_error": "In our tests on 61 crystals, our DFT code and VASP agreed within 0.05 eV on a centre and 1 point on a share nine times in ten, but another choice of orbitals often changes a share by 10 to 60% of itself, and typically moves a centre by 0.1 eV, or by 0.3 for an early metal's d and 0.7 for a metal's p."}, "notes": ["Our DFT code projects the states on free atoms' orbitals, made orthogonal by Löwdin's method, and our own script averages over energy, so counts and shares are approximate.", "A shell's centre is the mean energy of the middle 80% of its filled states, over all its element's atoms, and its marks are the means around their 10% and 90% points. Its count includes its share of the bonds, so a formally empty shell has one too.", "Energies are from the valence-band top, and states are counted down to −17 eV. A shell may have gaps between its marks, so its centre is a mean and needn't be a level. Weight in a distant band can pull a mark far out, and the centre too.", "The shares of the highest filled and the lowest empty state are means over any states that are degenerate with them. Those within 0.3 eV can differ, since a flatter band nearby can outweigh that state.", "The rest of the states lies in shells that aren't named, such as most elements' outer s, or in no orbital, as between the atoms. Most metals' empty p shells aren't projected on, so their neighbours' counts and shares take in part of that weight.", "These states are calculated without spin–orbit coupling, which would split Pb 6p."], "caution": "The crystal's structure or ground state is in some doubt; see the notes after the results.", "structure": {"cell": {"a": 11.692, "c": 13.645}, "sites": [["Na", "18f", 0.0556, 0.4558, 0.3745], ["Pb", "3a", 0, 0, 0], ["Pb", "3b", 0, 0, 0.5], ["Cl", "18f", 0.0087, 0.2192, 0.8973], ["Cl", "18f", 0.0438, 0.1904, 0.3857]], "relaxed_in": "r²SCAN+rVV10", "starting_structure": "a calculated one from the Alexandria database"}, "values": {"filled_shells": {"Pb 6s": {"electrons_per_atom": 1.6, "centre_eV": -6.83, "lower_mark_eV": -11.4, "upper_mark_eV": -1.7}, "Pb 6p": {"electrons_per_atom": 1.4, "centre_eV": null, "lower_mark_eV": null, "upper_mark_eV": -2.1}, "Cl 3p": {"electrons_per_atom": 5.6, "centre_eV": -1.96, "lower_mark_eV": -3.5, "upper_mark_eV": -1.1}}, "shares_within_0.3_eV_of_the_valence_band_top_percent": {"Cl 3p": 78, "Pb 6s": 20, "the rest": 2}, "shares_within_0.3_eV_of_the_conduction_band_bottom_percent": {"Cl 3p": 64, "Pb 6s": 32, "the rest": 4}, "shares_of_the_highest_filled_state_percent": {"Cl 3p": 78, "Pb 6s": 20, "the rest": 2}, "shares_of_the_lowest_empty_state_percent": {"Cl 3p": 63, "Pb 6s": 32, "the rest": 4}}, "ground_state": {"method": "r²SCAN+rVV10", "program": "our DFT code", "energy_above_hull_meV_per_atom": 60, "magnetic_order": "none"}, "notes_on_the_results": {"notes": ["Part of Pb 6p lies far down, among the s bands, which pull its lower mark down to −14.9 eV, and can pull its centre too, which comes out at −5.92 eV, so neither is given as a value.", "The remaining notes are on the crystal's structure and ground state.", "At its size, the gap in r²SCAN+rVV10 is typically 20 to 40% too narrow, by our tests, and can be under half the real one."]}, "run_times": {"this_property": ["Our DFT code, r²SCAN+rVV10 single point with density of states (20 atoms, 4×4×4 k-mesh, 7×7×7 k-mesh for the density of states): 18 s on 16 vCPUs (AMD EPYC)."]}}